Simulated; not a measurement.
{"material": "amorphous SiO₂/largely crystalline HfO₂ with an oxide layer of 50% V and 50% Y", "family": "dipole layers between amorphous silica and largely crystalline hafnia", "design": {"dopant": "V", "codopant": "Y", "share": 50}, "added_cations_1e14_per_cm2": {"V": 3.63, "Y": 3.63}, "method": "Learned potentials made this structure. NEP89 quenched the two films, and PET-MAD relaxed them, and then, with every mass set to 25 u, melted the middle of the stack at 5000 K, held it at 3200 K for 4.5 ps, cooled it to 1400 K in 9 ps and then to 100 K, and relaxed it. r²SCAN at 500 eV (PAW, Γ point, dipole correction) then relaxed it for up to 12 steps, towards 0.12 eV/Å. Atoms tagged 0 stayed where the potentials put them, and those tagged 2 moved as one body. The undoped stacks' and crystalline oxides' values were calculated beforehand in the DFT code, with the same PAW files. A threshold shift is the vacuum step of a blank, which is the same stack with a layer of HfO₂, less this stack's.", "check_against_measurements": "This method missed its check: for six elements, differences between mean shifts were 0.32 V off, where 0.25 was allowed and predicting no change gives 0.44. That supports a large change's direction, and not its size. The other quantities are unchecked. No measured shift was compared for V. Measured with Y alone, in other stacks: −0.14 V for 0.1 nm of its oxide, and −0.22 V for 0.7 nm (Zheng et al., IEEE Transactions on Electron Devices, 2022).", "limits": "There is no silicon channel, gate metal or fixed charge, and the layer was put at the interface by hand. The potentials have no explicit long-range electrostatics. PET-MAD's energies favour large dipoles more than r²SCAN's do, so it probably exaggerates differences between layers. The slab's free faces can set its gap. The melt's height is fixed by an assumed volume for each oxide, which the added thickness mostly repeats.", "note": "This is one small glass. Its step scatters from glass to glass by 0.6 to 1.2 V, depending on the layer, so only the mean of many is a prediction. A state's shares are as the DFT code divides it among the atoms, and another division would give other shares.", "zero_of_the_shifts": "The blank only adds HfO₂ to HfO₂, which should shift nothing, yet its vacuum step lies 0.26 ± 0.05 V from that of the stack with no layer, for an unknown cause. So the zero of these shifts is unsure by about that much, and those from the blank were mostly more negative than the measured ones. This layer's mean shift is negative from the blank and positive from the stack with no layer, so the calculation doesn't show which way it moves a threshold.", "threshold_shift_of_all_cells_V": {"mean": -0.261, "standard_error": 0.068, "cells": 127, "mean_from_the_stack_with_no_layer": 0.007}, "r2SCAN": {"vacuum_step_hafnia_less_silica_eV": -0.837, "slab_gap_eV": 2.072, "highest_filled_state_shares": {"O": 0.96, "Si": 0.0, "Hf": 0.04, "Y": 0.0, "V": 0.0}, "lowest_empty_state_shares": {"O": 0.27, "Si": 0.0, "Hf": 0.02, "Y": 0.01, "V": 0.7}, "threshold_shift_V": -0.129, "largest_force_left_eV_per_angstrom": 0.108, "dopants": {"V": {"effective_coordination_number": 3.89, "oxygen_bond_angstrom": 1.702, "share_of_its_oxygens_on_Si": 0.2, "share_of_its_oxygens_on_Hf": 0.6}, "Y": {"effective_coordination_number": 4.12, "oxygen_bond_angstrom": 2.2, "share_of_its_oxygens_on_Si": 0.25, "share_of_its_oxygens_on_Hf": 0.62}}, "Si_O_Si_bridges": 43, "oxygens_on_one_Si": 10, "O_O_bonds": 0}, "HSE06_on_that_structure": {"vacuum_step_hafnia_less_silica_eV": -0.868, "slab_gap_eV": 3.193}, "structure_from_the_learned_potentials": {"cell_angstrom": [10.5, 10.5, 30.0], "elements": "O Si Si Si O O O Si O O O O O O O Si O O Si Si O O Si O O Si O O Si O Si O Si O Si O O O Si O O O O O Si Si O O O Si O O O O Si O O Si O O O O O Si O Si O Si Si Si O O O O Hf O O O Hf Hf O Hf O Hf Hf O O Hf O O O O Hf O O O O Hf Hf O O O Hf O O Hf O O O O Hf O Hf Hf O O Hf Hf Hf O O O O O O O O O Hf O O Hf Hf Hf Hf O O O O Hf O O O O O O O O O O O Y O Y O O O O O V O O V V Y V Y O", "tags": "000101011001010100111011011100010111100000010000100101010111101011000101121212111112222212121112122222221121222112121211212212111121221211222111111111111111111111111111", "positions_angstrom": [[7.743, 0.365, 5.756], [9.655, 6.299, 8.375], [7.18, 1.645, 6.631], [7.827, 6.219, 10.891], [1.966, 5.513, 5.958], [2.69, 4.145, 9.808], [10.245, 7.582, 7.59], [2.742, 9.409, 10.456], [2.449, 0.486, 10.875], [6.762, 8.245, 5.562], [7.498, 1.3, 8.209], [10.227, 0.568, 11.016], [8.402, 5.485, 7.724], [5.763, 10.007, 12.657], [0.429, 5.288, 8.296], [9.748, 0.472, 12.575], [3.124, 0.401, 6.982], [3.268, 7.054, 7.72], [0.511, 4.118, 15.252], [1.814, 4.045, 11.131], [6.721, 7.444, 11.045], [9.973, 4.476, 6.005], [5.068, 7.436, 11.101], [4.65, 6.94, 12.599], [5.882, 6.712, 7.549], [10.296, 5.913, 12.653], [6.69, 1.782, 11.778], [7.142, 10.101, 10.307], [1.796, 0.036, 7.852], [5.55, 1.588, 6.432], [4.544, 6.226, 8.307], [1.694, 8.579, 11.372], [3.195, 3.532, 8.399], [9.016, 6.646, 9.828], [8.638, 2.622, 14.505], [0.73, 8.938, 18.572], [3.636, 5.014, 17.822], [1.057, 1.199, 8.747], [6.973, 10.341, 8.758], [4.412, 6.795, 5.422], [4.245, 4.676, 7.925], [9.366, 8.758, 5.57], [4.045, 2.17, 8.508], [6.983, 4.86, 10.78], [7.913, 9.271, 6.151], [8.308, 4.665, 6.327], [7.144, 5.593, 5.523], [2.264, 9.379, 8.898], [2.996, 3.77, 12.258], [2.872, 6.86, 6.143], [5.365, 10.351, 8.4], [4.612, 6.412, 9.912], [7.734, 9.245, 7.799], [0.061, 7.452, 13.004], [6.051, 6.814, 5.937], [0.939, 2.716, 10.996], [7.751, 3.126, 6.301], [6.967, 0.213, 11.787], [5.411, 6.432, 15.674], [4.555, 9.049, 15.002], [10.473, 5.069, 14.03], [1.903, 3.441, 7.387], [8.732, 5.942, 12.252], [0.908, 4.65, 6.864], [0.857, 5.275, 11.572], [1.125, 8.651, 12.891], [0.64, 10.018, 6.881], [0.274, 8.526, 6.39], [4.538, 0.976, 7.55], [1.061, 1.23, 10.381], [1.712, 7.989, 5.752], [2.783, 5.506, 14.337], [1.786, 0.384, 16.853], [2.239, 5.744, 22.756], [7.538, 0.738, 19.451], [10.212, 2.248, 22.55], [2.911, 7.39, 16.479], [2.24, 9.244, 22.759], [2.158, 4.404, 18.909], [4.794, 5.681, 20.514], [7.703, 1.648, 15.326], [6.196, 1.97, 16.669], [0.944, 6.012, 18.872], [3.705, 9.243, 24.157], [6.37, 0.5, 23.055], [7.485, 2.251, 22.758], [4.957, 5.749, 22.573], [6.37, 7.498, 23.055], [7.044, 0.313, 17.454], [5.0, 0.497, 24.53], [4.756, 3.638, 14.262], [7.816, 4.0, 24.574], [10.236, 5.952, 20.498], [3.904, 7.284, 19.484], [9.712, 3.222, 15.589], [7.482, 9.249, 22.76], [7.714, 3.899, 13.992], [3.705, 2.242, 24.157], [8.962, 2.248, 24.138], [10.254, 7.498, 24.504], [7.814, 0.501, 24.572], [10.211, 5.747, 22.55], [3.704, 5.743, 24.155], [4.957, 9.248, 22.574], [8.588, 5.452, 19.366], [10.404, 1.997, 20.398], [2.557, 7.492, 24.573], [6.209, 0.165, 20.744], [2.557, 3.993, 24.573], [5.001, 7.494, 24.53], [1.125, 0.493, 23.038], [9.015, 0.444, 20.822], [4.504, 6.796, 17.558], [1.125, 3.993, 23.035], [6.968, 3.861, 16.966], [2.557, 0.493, 24.578], [3.838, 7.262, 14.44], [8.962, 5.747, 24.137], [7.758, 8.983, 16.879], [9.84, 9.355, 16.376], [10.256, 3.995, 24.506], [8.364, 7.012, 16.979], [10.253, 0.498, 24.505], [5.001, 3.997, 24.531], [6.147, 7.463, 20.862], [4.958, 2.25, 22.574], [8.596, 2.629, 19.648], [10.034, 0.855, 18.429], [10.114, 9.234, 20.471], [8.928, 7.543, 20.716], [2.24, 2.242, 22.759], [7.149, 3.948, 19.114], [1.125, 7.494, 23.035], [8.961, 9.247, 24.138], [7.485, 7.238, 19.318], [7.484, 5.748, 22.758], [8.393, 9.191, 18.941], [0.558, 3.982, 20.699], [7.815, 7.498, 24.572], [6.37, 3.999, 23.056], [10.21, 9.248, 22.55], [6.037, 5.744, 18.775], [6.225, 4.234, 20.871], [6.201, 2.207, 18.757], [7.159, 9.259, 15.011], [3.242, 4.51, 20.491], [9.533, 1.907, 13.328], [6.108, 8.234, 17.972], [0.904, 7.59, 20.98], [1.783, 3.138, 14.819], [1.785, 2.372, 18.832], [7.35, 5.485, 15.687], [4.048, 2.056, 17.114], [6.221, 3.692, 12.36], [0.874, 4.99, 16.529], [2.266, 8.348, 13.949], [1.014, 0.374, 20.888], [3.574, 0.145, 18.984], [0.371, 10.042, 13.282], [5.741, 10.037, 14.414], [4.239, 8.824, 10.721], [5.269, 1.011, 15.047], [0.305, 10.208, 17.499], [2.883, 1.254, 17.978], [4.634, 9.208, 20.369], [3.139, 3.926, 13.993], [0.834, 7.087, 17.0], [8.31, 10.26, 12.572]]}, "structure_after_r2SCAN": {"cell_angstrom": [10.5, 10.5, 30.0], "elements": "O Si Si Si O O O Si O O O O O O O Si O O Si Si O O Si O O Si O O Si O Si O Si O Si O O O Si O O O O O Si Si O O O Si O O O O Si O O Si O O O O O Si O Si O Si Si Si O O O O Hf O O O Hf Hf O Hf O Hf Hf O O Hf O O O O Hf O O O O Hf Hf O O O Hf O O Hf O O O O Hf O Hf Hf O O Hf Hf Hf O O O O O O O O O Hf O O Hf Hf Hf Hf O O O O Hf O O O O O O O O O O O Y O Y O O O O O V O O V V Y V Y O", "tags": "000101011001010100111011011100010111100000010000100101010111101011000101121212111112222212121112122222221121222112121211212212111121221211222111111111111111111111111111", "positions_angstrom": [[7.743, 0.365, 5.756], [9.655, 6.299, 8.375], [7.18, 1.645, 6.631], [7.927, 6.199, 10.926], [1.966, 5.513, 5.958], [2.646, 4.178, 9.763], [10.245, 7.582, 7.59], [2.848, 9.387, 10.435], [2.582, 0.473, 10.831], [6.762, 8.245, 5.562], [7.498, 1.3, 8.209], [10.393, 0.412, 11.001], [8.402, 5.485, 7.724], [5.988, 9.846, 12.67], [0.429, 5.288, 8.296], [9.962, 0.306, 12.565], [3.124, 0.401, 6.982], [3.268, 7.054, 7.72], [0.805, 3.969, 15.204], [1.869, 3.995, 11.132], [6.811, 7.407, 11.054], [9.973, 4.476, 6.005], [5.156, 7.426, 11.084], [4.749, 6.956, 12.582], [5.882, 6.712, 7.549], [10.4, 5.85, 12.718], [6.969, 1.638, 11.805], [7.224, 10.024, 10.28], [1.796, 0.036, 7.852], [5.55, 1.588, 6.432], [4.544, 6.226, 8.307], [1.903, 8.526, 11.428], [3.195, 3.532, 8.399], [9.095, 6.635, 9.855], [8.967, 2.424, 14.508], [1.185, 8.674, 18.515], [4.103, 4.741, 17.681], [1.057, 1.199, 8.747], [6.973, 10.341, 8.758], [4.412, 6.795, 5.422], [4.245, 4.676, 7.925], [9.366, 8.758, 5.57], [4.045, 2.17, 8.508], [7.125, 4.828, 10.761], [7.913, 9.271, 6.151], [8.308, 4.665, 6.327], [7.144, 5.593, 5.523], [2.264, 9.379, 8.898], [3.128, 3.751, 12.158], [2.872, 6.86, 6.143], [5.365, 10.351, 8.4], [4.667, 6.406, 9.905], [7.734, 9.245, 7.799], [0.212, 7.382, 13.015], [6.051, 6.814, 5.937], [1.024, 2.644, 11.025], [7.751, 3.126, 6.301], [7.175, 0.062, 11.794], [5.772, 6.266, 15.604], [4.796, 8.951, 15.04], [10.635, 5.028, 14.114], [1.903, 3.441, 7.387], [8.824, 5.899, 12.312], [0.908, 4.65, 6.864], [0.902, 5.193, 11.611], [1.34, 8.533, 12.952], [0.64, 10.018, 6.881], [0.274, 8.526, 6.39], [4.538, 0.976, 7.55], [1.163, 1.179, 10.377], [1.712, 7.989, 5.752], [3.061, 5.377, 14.304], [2.269, 0.127, 16.813], [2.814, 5.429, 22.728], [8.088, 0.462, 19.44], [10.787, 1.934, 22.522], [3.306, 7.167, 16.516], [2.815, 8.93, 22.731], [2.672, 4.124, 18.825], [5.351, 5.388, 20.5], [8.112, 1.386, 15.324], [6.665, 1.719, 16.718], [1.453, 5.728, 18.828], [4.28, 8.928, 24.129], [6.945, 0.186, 23.027], [8.06, 1.937, 22.729], [5.532, 5.435, 22.544], [6.945, 7.183, 23.027], [7.548, 0.055, 17.451], [5.575, 0.182, 24.501], [5.019, 3.489, 14.065], [8.391, 3.686, 24.545], [10.778, 5.651, 20.468], [4.424, 6.992, 19.485], [10.061, 3.02, 15.564], [8.057, 8.935, 22.732], [8.032, 3.7, 14.025], [4.28, 1.928, 24.129], [9.537, 1.934, 24.109], [10.83, 7.184, 24.476], [8.389, 0.186, 24.544], [10.786, 5.433, 22.522], [4.279, 5.429, 24.126], [5.532, 8.934, 22.546], [9.125, 5.184, 19.314], [10.953, 1.706, 20.379], [3.132, 7.178, 24.545], [6.768, -0.141, 20.721], [3.132, 3.679, 24.544], [5.576, 7.18, 24.502], [1.701, 0.179, 23.01], [9.573, 0.142, 20.793], [4.931, 6.537, 17.544], [1.7, 3.679, 23.007], [7.42, 3.613, 16.948], [3.132, 0.178, 24.55], [4.097, 7.154, 14.492], [9.537, 5.433, 24.109], [8.2, 8.741, 16.842], [10.281, 9.123, 16.317], [10.831, 3.68, 24.478], [8.868, 6.764, 16.914], [10.828, 0.183, 24.477], [5.576, 3.682, 24.503], [6.695, 7.162, 20.837], [5.533, 1.936, 22.546], [9.141, 2.357, 19.653], [10.512, 0.608, 18.356], [10.665, 8.927, 20.446], [9.47, 7.249, 20.678], [2.815, 1.927, 22.731], [7.701, 3.677, 19.088], [1.7, 7.18, 23.007], [9.536, 8.933, 24.109], [8.015, 6.964, 19.286], [8.059, 5.434, 22.73], [8.892, 8.895, 18.902], [1.106, 3.693, 20.666], [8.39, 7.183, 24.544], [6.945, 3.684, 23.028], [10.786, 8.933, 22.522], [6.535, 5.461, 18.73], [6.788, 3.951, 20.842], [6.736, 1.939, 18.778], [7.441, 9.013, 15.016], [3.794, 4.234, 20.373], [9.788, 1.762, 13.265], [6.6, 7.954, 17.948], [1.451, 7.282, 20.944], [2.03, 3.005, 14.639], [2.284, 2.075, 18.811], [7.721, 5.293, 15.679], [4.538, 1.78, 17.149], [6.584, 3.556, 12.359], [1.289, 4.746, 16.494], [2.434, 8.164, 14.049], [1.562, 0.07, 20.846], [4.055, -0.193, 18.958], [0.598, 9.936, 13.312], [6.049, 9.853, 14.431], [4.362, 8.826, 10.656], [5.697, 0.855, 15.052], [0.774, 9.957, 17.433], [3.37, 0.944, 17.974], [5.174, 8.917, 20.352], [3.396, 3.817, 13.869], [1.19, 6.837, 16.977], [8.528, 10.079, 12.546]]}, "run_times": ["melt and quench of 2 cells with the learned potential PET-MAD, 64 runs (168 atoms): 2,280 to 5,525 s each on 4 vCPUs (AMD EPYC, Intel Xeon).", "r²SCAN relaxation, 128 runs (168 atoms): 89 to 735 s each on 16 vCPUs (AMD EPYC, Intel Xeon).", "HSE06 single point, 4 runs (168 atoms): 454 to 712 s each on 16 vCPUs (AMD EPYC)."]}